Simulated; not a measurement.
{"formula": "Sr3Ti2O7", "space_group": "I4/mmm", "property": "relaxed structure and ground state", "method": {"name": "r²SCAN+rVV10", "program": "dft", "in_general": "The crystal is relaxed with density functional theory in a plane-wave PAW code, using r²SCAN+rVV10, with spin. That is r²SCAN, a meta-GGA functional, with the nonlocal rVV10 term for dispersion forces. DFT starts from a learned potential's guess (PET-MAD or PET-OMat) where that lies near the starting structure, and from the starting structure too where the guess goes far. A few collinear magnetic orders are tried wherever a moment survives, and the relaxation keeps the starting symmetry unless such an order lowers it. All this is at 0 K, for perfectly ordered crystals, without zero-point energy, spin–orbit coupling or a Hubbard U."}, "structure": {"cell": {"a": 3.891, "c": 20.288}, "sites": [["Sr", "2a", 0, 0, 0], ["Sr", "4e", 0, 0, 0.1844], ["Ti", "4e", 0, 0, 0.4024], ["O", "2b", 0, 0, 0.5], ["O", "4e", 0, 0, 0.3062], ["O", "8g", 0, 0.5, 0.0961]], "relaxed_in": "r²SCAN+rVV10", "starting_structure": "a measured one from the Crystallography Open Database", "before_relaxation": {"space_group": "I4/mmm", "cell": {"a": 3.899, "c": 20.4}, "sites": [["Sr", "2a", 0, 0, 0], ["Sr", "4e", 0, 0, 0.185], ["Ti", "4e", 0, 0, 0.405], ["O", "2b", 0, 0, 0.5], ["O", "4e", 0, 0, 0.31], ["O", "8g", 0, 0.5, 0.095]]}}, "values": {"volume_Å3_per_atom": 12.8, "density_g_per_cm3": 5.09, "formation_energy_eV_per_atom": -3.466, "cohesive_energy_eV_per_atom": 6.43, "band_gap_eV": 2.36, "least_direct_gap_eV": 2.63, "magnetic_order": "none"}, "measured": ["Measured at an unlisted temperature: a = 3.899 Å and c = 20.400 Å (Roczniki Chemii 33, 239, 1959; COD 1530317). The relaxed volume is 1.0% smaller. In the measured cell, the relaxed fractional coordinates put every atom within 0.08 Å of its measured place."], "notes_on_the_results": {"notes": ["Relaxed Sr₃Ti₂O₇: space group I4/mmm, 12 atoms in the primitive cell, 12.80 Å³ per atom, 5.09 g/cm³", "Neighbours: Sr1 has 12 O at 2.75 Å [SrO₁₂ cuboctahedron]. Sr2 has 9 O (1 at 2.47, 4 at 2.64 and 4 at 2.76 Å). Ti has 6 O (5 at 1.95 and 1 at 1.98 Å) [TiO₆ octahedron]. O1 has 2 Ti at 1.98 Å (180° apart) and 4 Sr at 2.75 Å. O2 has 1 Ti at 1.95 Å and 5 Sr (1 at 2.47 and 4 at 2.76 Å). O3 has 2 Ti at 1.95 Å (178° apart) and 4 Sr (2 at 2.64 and 2 at 2.75 Å). The shortest Sr–Ti distance is 3.27 Å, Sr–Sr 3.74 Å and Ti–Ti 3.89 Å.", "Formation energy: −3.466 eV per atom, from fcc Sr (space group Fm-3m, ferromagnetic in r²SCAN+rVV10, unlike the real metal; the moments lower it by about 8 meV per atom), ω-Ti (space group P6/mmm, lower in r²SCAN+rVV10 than its usual form) and O₂ molecules.", "Magnetism: no moments survive from a start with parallel spins.", "Band gap (r²SCAN+rVV10): 2.36 eV, indirect, from the zone-boundary point k = (0.5, 0.5, 0) to Γ. The least direct gap is 2.63 eV, at Γ. Here k is in the reciprocal axes of the conventional cell."]}, "run_times": {"this_calculation": ["r²SCAN+rVV10 single point, 2 runs (12 atoms): 7 s (64 k-points, spin-polarised) and 9 s (256 k-points) on 4 vCPUs (AMD EPYC).", "r²SCAN+rVV10 relaxation (12 atoms, 64 k-points, 6 steps): 8 s on 4 vCPUs (Intel Xeon).", "r²SCAN+rVV10 single point with band energies, 2 runs (12 atoms, 64 k-points): 6 s (bands at 20 k-points) and 7 s (bands at 56 k-points) on 4 vCPUs.", "Together these used 2.5 vCPU-minutes."]}}